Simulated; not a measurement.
{"material": "Rh(111) on TiO₂(110) (brookite structure)", "family": "metal films on oxides and halides", "design": {"metal": "Rh(111)", "substrate": "brookite-TiO2(110)"}, "interface": "Rh(111) on TiO₂(110) (brookite structure)", "metal_structure": "fcc", "model": "A clean film on a clean face, at 0 K. It is strained to a common cell with at least six of its atoms to a layer, and never to a smaller one or a multiple of that, even where the two lattices match, so it usually meets the face at many different sites. The work of adhesion is the work to part them, or twice the metal's surface energy if that is less. The contact angle follows from it by the Young–Dupré equation.", "method": "r²SCAN+rVV10 with PAW at 450 eV, in the DFT code. The learned potential PET-MAD searched for the face's reconstruction and the film's placing, and DFT relaxed the lowest that it found, with the ceramic's lower half held and the film's outer layers rigid. There is no dipole correction. Each material's crystal and surface energy, and an insulator's band edges, were calculated once beforehand, and aren't among this design's timed runs.", "check_against_measurements": {"summary": "The work of adhesion was compared with published wetting, mostly read at second hand (Harding 1970, Ogino 1973, Li 1992, Gladkikh 2015, and others). Nearly all is of liquid drops, whose works were divided by 0.78, the median ratio of the liquids' measured tensions to the calculated surface energies. On 46 pairs, changes were 0.73 J/m² off, against 0.84 for predicting none, but changes of substrate alone were no better than predicting none, and Fe, Co and Ni on silica came out about 1 J/m² too low. So the least change is supported only for a change of metal. A single contact angle, fitted to all pairs, does better, at 0.60. Pairs that reacted in the laboratory were left out, though some are allowed here, such as Ti on MgO. The angle was not scored, and the height and the barrier are unchecked. Three pairs that were found later, on Y₂O₃ and BaTiO₃, were missed by 0.4 to 0.6 J/m², and leave those figures nearly as they are. Only 16 of the listed crystals were compared, so the rest are unchecked, as are films of Sb, Bi and compounds.", "properties": {"work of adhesion": {"bar": "missed, with an error in a change of 0.73 J/m² where at most 0.45 was allowed, and 73% of signs right where 80% were needed", "least_change_taken_as_resolved": "0.8 J/m²"}}, "failed": {"a work of adhesion's change between two substrates": "an error in a change of 0.68 J/m², against a bar of 0.45 and 0.60 for predicting no change"}}, "warnings": ["A barrier below about 1 eV may be no barrier at all, since r²SCAN's Fermi level stops near its own conduction edge, which lies up to 0.8 eV below HSE06's.", "There is no Hubbard U, and no spin unless the metal is a magnet, so electrons that pass to the oxide's cations are poorly described."], "work_of_adhesion_J_per_m2": 1.24, "work_to_part_J_per_m2": 1.24, "work_to_part_before_sides_relax_J_per_m2": 1.76, "work_to_part_by_PET_MAD_J_per_m2": 0.73, "given_back_as_sides_relax_J_per_m2": {"film": 0.07, "ceramic": 0.44}, "contact_angle_degrees": 122, "metal_surface_energy_J_per_m2": 2.67, "ceramic_surface_energy_mean_of_both_faces_J_per_m2": 1.28, "first_layer_above_highest_ceramic_atom_angstrom": 1.65, "first_layer_to_nearest_ceramic_atom": {"Rh–Ti": {"least_angstrom": 2.42, "mean_angstrom": 3.02, "film_atoms": 18, "film_atoms_near_the_least": 4, "near_means_within_angstrom": 0.35}, "Rh–O": {"least_angstrom": 2.01, "mean_angstrom": 2.4, "film_atoms": 18, "film_atoms_near_the_least": 10, "near_means_within_angstrom": 0.35}}, "in_the_top_angstrom_of_a_cell_of_the_bare_face": "7 O and 2 Ti", "area_angstrom2": 114.3, "film_principal_strains": [0.0446, -0.0214], "angle_as_laid_between_film_shortest_in_plane_bond_and_face_shortest_repeat_degrees": 0.0, "k_mesh": [5, 1, 1], "electron_barrier_with_HSE06_edges_eV": 0.65, "ceramic_HSE06_gap_on_its_mesh_eV": 3.87, "barrier_range_over_the_middle_atoms_eV": 1.63, "barrier_definition": "The bulk's HSE06 conduction edge, lined up on the electrostatic potential at the slab's middle atoms, less the slab's r²SCAN+rVV10 Fermi level. The range is the span of those atoms' line-ups. That span is between single sites of a thin, relaxed slab, and isn't the mean's error. In 173 test designs the innermost atoms alone moved the mean by at most about 0.25 eV.", "bulk_HSE06_and_r2SCAN_edges_seconds_on_16_CPUs": 169, "crystals": ["TiO₂ is indexed in Pbca, with a = 5.121 Å, b = 9.170 Å, c = 5.443 Å, as DFT relaxed it. It started from the Crystallography Open Database's entry 9009087, which PET-MAD relaxed first."], "structure_relaxed_by_PET_MAD": {"cell_angstrom": [[0.0, 5.443, 0.0], [-21.006, 0.0, 0.0], [0.0, 0.0, 27.265]], "elements": ["Ti", "Ti", "O", "O", "O", "O", "O", "O", "Ti", "Ti", "O", "O", "O", "O", "Ti", "Ti", "O", "O", "O", "O", "O", "O", "Ti", "Ti", "Ti", "Ti", "O", "O", "O", "O", "O", "O", "Ti", "Ti", "O", "O", "O", "O", "Ti", "Ti", "O", "O", "O", "O", "O", "O", "Ti", "Ti", "Ti", "Ti", "O", "O", "O", "O", "O", "O", "Ti", "Ti", "O", "O", "O", "O", "Ti", "Ti", "O", "O", "O", "O", "O", "O", "Ti", "Ti", "Ti", "Ti", "O", "O", "O", "O", "O", "O", "Ti", "Ti", "O", "O", "O", "O", "Ti", "Ti", "O", "O", "O", "O", "O", "O", "Ti", "Ti", "Rh", "Rh", "Rh", "Rh", "Rh", "Rh", "Rh", "Rh", "Rh", "Rh", "Rh", "Rh", "Rh", "Rh", "Rh", "Rh", "Rh", "Rh", "Rh", "Rh", "Rh", "Rh", "Rh", "Rh", "Rh", "Rh", "Rh", "Rh", "Rh", "Rh", "Rh", "Rh", "Rh", "Rh", "Rh", "Rh", "Rh", "Rh", "Rh", "Rh", "Rh", "Rh", "Rh", "Rh", "Rh", "Rh", "Rh", "Rh", "Rh", "Rh", "Rh", "Rh", "Rh", "Rh", "Rh", "Rh", "Rh", "Rh", "Rh", "Rh", "Rh", "Rh", "Rh", "Rh", "Rh", "Rh", "Rh", "Rh", "Rh", "Rh", "Rh", "Rh"], "positions_angstrom": [[-20.674, 2.935, 6.616], [-10.172, 2.935, 6.616], [-6.05, 1.974, 5.5], [-16.553, 1.974, 5.5], [-0.985, 3.722, 5.784], [-11.488, 3.722, 5.784], [-8.752, 4.314, 5.97], [-19.255, 4.314, 5.97], [-4.798, 0.796, 6.253], [-15.301, 0.796, 6.253], [-8.629, 1.864, 6.11], [-19.132, 1.864, 6.11], [-3.241, 5.202, 6.058], [-13.744, 5.202, 6.058], [-7.122, 3.183, 6.277], [-17.625, 3.183, 6.277], [-3.63, 2.246, 6.528], [-14.132, 2.246, 6.528], [-0.433, 0.994, 6.458], [-10.935, 0.994, 6.458], [-6.075, 4.71, 6.454], [-16.578, 4.71, 6.454], [-1.69, 5.083, 6.922], [-12.193, 5.083, 6.922], [-9.16, 0.308, 7.065], [-19.662, 0.308, 7.065], [-5.045, 0.899, 8.089], [-15.548, 0.899, 8.089], [-10.273, 4.433, 7.96], [-20.776, 4.433, 7.96], [-7.306, 3.223, 8.161], [-17.809, 3.223, 8.161], [-3.476, 2.324, 8.275], [-13.979, 2.324, 8.275], [-7.833, 0.509, 8.415], [-18.336, 0.509, 8.415], [-1.94, 3.429, 8.383], [-12.443, 3.429, 8.383], [-6.151, 4.905, 8.569], [-16.654, 4.905, 8.569], [-2.271, 0.665, 8.569], [-12.774, 0.665, 8.569], [-9.879, 2.006, 8.496], [-20.382, 2.006, 8.496], [-4.76, 3.627, 8.73], [-15.263, 3.627, 8.73], [-0.387, 3.238, 9.452], [-10.89, 3.238, 9.452], [-8.133, 2.206, 9.537], [-18.636, 2.206, 9.537], [-3.735, 1.887, 10.28], [-14.269, 1.829, 10.289], [-9.136, 3.47, 10.538], [-19.594, 3.434, 10.568], [-6.283, 4.768, 10.446], [-16.712, 4.798, 10.441], [-2.342, 0.586, 10.436], [-12.873, 0.529, 10.407], [-6.565, 2.042, 10.643], [-17.064, 2.048, 10.622], [-0.67, 4.898, 10.634], [-11.193, 4.928, 10.559], [-4.96, 3.184, 10.744], [-15.498, 3.139, 10.728], [-1.065, 2.158, 10.86], [-11.654, 2.183, 10.844], [-8.747, 1.043, 11.062], [-19.145, 0.935, 11.054], [-3.508, 4.642, 10.916], [-13.978, 4.542, 10.915], [-9.874, 5.146, 11.848], [-20.298, 5.051, 11.849], [-6.869, 0.419, 11.921], [-17.288, 0.314, 11.991], [-2.516, 0.878, 12.471], [-12.958, 0.731, 12.458], [-8.121, 4.515, 12.593], [-18.428, 4.427, 12.612], [-4.881, 3.328, 12.535], [-15.48, 3.329, 12.521], [-1.331, 2.215, 12.888], [-11.906, 2.208, 12.777], [-5.364, 0.47, 12.835], [-15.76, 0.44, 13.03], [-10.466, 3.645, 12.936], [-20.718, 3.513, 12.998], [-3.782, 4.816, 12.842], [-14.275, 4.751, 12.807], [-10.287, 1.112, 13.046], [-20.628, 0.991, 13.05], [-7.594, 1.788, 13.314], [-17.892, 1.721, 13.225], [-2.25, 3.744, 13.32], [-13.034, 3.466, 13.54], [-8.898, 2.594, 12.419], [-19.274, 2.46, 12.388], [-10.728, 9.139, 15.229], [-10.792, 6.399, 15.192], [-13.172, 4.789, 15.293], [-13.253, 7.51, 15.274], [-15.534, 6.019, 15.171], [-17.888, 4.546, 15.227], [-15.556, 8.753, 15.259], [-17.858, 7.277, 15.264], [-20.208, 5.859, 15.226], [-22.582, 4.218, 15.289], [-20.198, 8.584, 15.222], [-22.543, 6.925, 15.355], [-24.833, 5.47, 15.377], [-27.135, 3.96, 15.315], [-24.844, 8.151, 15.325], [-27.105, 6.68, 15.296], [-8.465, 5.106, 15.289], [-8.437, 7.85, 15.278], [-9.266, 9.163, 17.396], [-9.275, 6.464, 17.435], [-11.565, 5.003, 17.414], [-11.608, 7.709, 17.399], [-13.931, 6.167, 17.337], [-16.311, 4.658, 17.394], [-13.974, 8.893, 17.457], [-16.306, 7.366, 17.421], [-18.643, 5.883, 17.398], [-20.968, 4.426, 17.396], [-18.647, 8.607, 17.398], [-20.941, 7.143, 17.44], [-23.298, 5.556, 17.49], [-25.624, 4.072, 17.463], [-23.294, 8.288, 17.472], [-25.635, 6.807, 17.46], [-27.948, 5.281, 17.441], [-27.934, 8.002, 17.45], [-7.725, 3.908, 19.578], [-7.725, 6.63, 19.578], [-10.059, 5.118, 19.578], [-10.059, 7.84, 19.578], [-12.392, 6.328, 19.578], [-14.726, 4.816, 19.578], [-12.392, 9.05, 19.578], [-14.726, 7.537, 19.578], [-17.06, 6.025, 19.578], [-19.394, 4.513, 19.578], [-17.06, 8.747, 19.578], [-19.394, 7.235, 19.578], [-21.728, 5.723, 19.578], [-24.062, 4.211, 19.578], [-21.728, 8.445, 19.578], [-24.062, 6.933, 19.578], [-26.396, 5.421, 19.578], [-26.396, 8.142, 19.578], [-10.837, 9.15, 21.765], [-10.837, 6.429, 21.765], [-13.17, 4.917, 21.765], [-13.17, 7.638, 21.765], [-15.504, 6.126, 21.765], [-17.838, 4.614, 21.765], [-15.504, 8.848, 21.765], [-17.838, 7.336, 21.765], [-20.172, 5.824, 21.765], [-22.506, 4.312, 21.765], [-20.172, 8.546, 21.765], [-22.506, 7.034, 21.765], [-24.84, 5.521, 21.765], [-27.174, 4.009, 21.765], [-24.84, 8.243, 21.765], [-27.174, 6.731, 21.765], [-8.503, 5.219, 21.765], [-8.503, 7.941, 21.765]]}, "structure_relaxed_by_DFT": {"cell_angstrom": [[0.0, 5.443, 0.0], [-21.006, 0.0, 0.0], [0.0, 0.0, 27.265]], "elements": ["Ti", "Ti", "O", "O", "O", "O", "O", "O", "Ti", "Ti", "O", "O", "O", "O", "Ti", "Ti", "O", "O", "O", "O", "O", "O", "Ti", "Ti", "Ti", "Ti", "O", "O", "O", "O", "O", "O", "Ti", "Ti", "O", "O", "O", "O", "Ti", "Ti", "O", "O", "O", "O", "O", "O", "Ti", "Ti", "Ti", "Ti", "O", "O", "O", "O", "O", "O", "Ti", "Ti", "O", "O", "O", "O", "Ti", "Ti", "O", "O", "O", "O", "O", "O", "Ti", "Ti", "Ti", "Ti", "O", "O", "O", "O", "O", "O", "Ti", "Ti", "O", "O", "O", "O", "Ti", "Ti", "O", "O", "O", "O", "O", "O", "Ti", "Ti", "Rh", "Rh", "Rh", "Rh", "Rh", "Rh", "Rh", "Rh", "Rh", "Rh", "Rh", "Rh", "Rh", "Rh", "Rh", "Rh", "Rh", "Rh", "Rh", "Rh", "Rh", "Rh", "Rh", "Rh", "Rh", "Rh", "Rh", "Rh", "Rh", "Rh", "Rh", "Rh", "Rh", "Rh", "Rh", "Rh", "Rh", "Rh", "Rh", "Rh", "Rh", "Rh", "Rh", "Rh", "Rh", "Rh", "Rh", "Rh", "Rh", "Rh", "Rh", "Rh", "Rh", "Rh", "Rh", "Rh", "Rh", "Rh", "Rh", "Rh", "Rh", "Rh", "Rh", "Rh", "Rh", "Rh", "Rh", "Rh", "Rh", "Rh", "Rh", "Rh"], "positions_angstrom": [[-20.674, 2.935, 6.616], [-10.172, 2.935, 6.616], [-6.05, 1.974, 5.5], [-16.553, 1.974, 5.5], [-0.985, 3.722, 5.784], [-11.488, 3.722, 5.784], [-8.752, 4.314, 5.97], [-19.255, 4.314, 5.97], [-4.798, 0.796, 6.253], [-15.301, 0.796, 6.253], [-8.629, 1.864, 6.11], [-19.132, 1.864, 6.11], [-3.241, 5.202, 6.058], [-13.744, 5.202, 6.058], [-7.122, 3.183, 6.277], [-17.625, 3.183, 6.277], [-3.63, 2.246, 6.528], [-14.132, 2.246, 6.528], [-0.433, 0.994, 6.458], [-10.935, 0.994, 6.458], [-6.075, 4.71, 6.454], [-16.578, 4.71, 6.454], [-1.69, 5.083, 6.922], [-12.193, 5.083, 6.922], [-9.16, 0.308, 7.065], [-19.662, 0.308, 7.065], [-5.045, 0.899, 8.089], [-15.548, 0.899, 8.089], [-10.273, 4.433, 7.96], [-20.776, 4.433, 7.96], [-7.306, 3.223, 8.161], [-17.809, 3.223, 8.161], [-3.476, 2.324, 8.275], [-13.979, 2.324, 8.275], [-7.833, 0.509, 8.415], [-18.336, 0.509, 8.415], [-1.94, 3.429, 8.383], [-12.443, 3.429, 8.383], [-6.151, 4.905, 8.569], [-16.654, 4.905, 8.569], [-2.271, 0.665, 8.569], [-12.774, 0.665, 8.569], [-9.879, 2.006, 8.496], [-20.382, 2.006, 8.496], [-4.76, 3.627, 8.73], [-15.263, 3.627, 8.73], [-0.387, 3.238, 9.452], [-10.89, 3.238, 9.452], [-8.133, 2.206, 9.537], [-18.636, 2.206, 9.537], [-3.73, 1.898, 10.274], [-14.258, 1.845, 10.293], [-9.131, 3.507, 10.514], [-19.583, 3.46, 10.56], [-6.289, 4.792, 10.433], [-16.722, 4.804, 10.426], [-2.363, 0.548, 10.444], [-12.889, 0.512, 10.418], [-6.573, 2.083, 10.622], [-17.054, 2.075, 10.578], [-0.673, 4.904, 10.617], [-11.204, 4.93, 10.524], [-4.928, 3.208, 10.778], [-15.482, 3.155, 10.767], [-1.03, 2.17, 10.818], [-11.631, 2.196, 10.824], [-8.75, 1.067, 11.029], [-19.143, 0.946, 11.027], [-3.525, 4.632, 10.866], [-14.01, 4.548, 10.903], [-9.87, 5.158, 11.802], [-20.291, 5.05, 11.823], [-6.869, 0.455, 11.878], [-17.3, 0.339, 11.955], [-2.538, 0.891, 12.403], [-12.936, 0.718, 12.412], [-8.139, 4.56, 12.601], [-18.424, 4.461, 12.64], [-4.917, 3.389, 12.558], [-15.495, 3.341, 12.566], [-1.356, 2.213, 12.905], [-11.893, 2.197, 12.798], [-5.376, 0.571, 12.788], [-15.745, 0.516, 12.935], [-10.497, 3.669, 12.913], [-20.739, 3.53, 12.993], [-3.794, 4.901, 12.895], [-14.285, 4.808, 12.832], [-10.256, 1.124, 13.006], [-20.623, 0.996, 13.012], [-7.589, 1.842, 13.263], [-17.872, 1.781, 13.155], [-2.276, 3.753, 13.245], [-13.04, 3.465, 13.496], [-8.91, 2.627, 12.387], [-19.305, 2.463, 12.362], [-10.717, 9.139, 15.103], [-10.78, 6.382, 15.088], [-13.15, 4.794, 15.178], [-13.254, 7.509, 15.165], [-15.534, 6.033, 15.066], [-17.894, 4.547, 15.096], [-15.566, 8.76, 15.084], [-17.851, 7.268, 15.164], [-20.205, 5.85, 15.127], [-22.576, 4.214, 15.185], [-20.201, 8.591, 15.059], [-22.536, 6.923, 15.231], [-24.839, 5.45, 15.248], [-27.13, 3.918, 15.193], [-24.838, 8.136, 15.2], [-27.087, 6.644, 15.166], [-8.445, 5.094, 15.154], [-8.414, 7.84, 15.129], [-9.256, 9.171, 17.282], [-9.26, 6.47, 17.313], [-11.555, 5.001, 17.296], [-11.601, 7.711, 17.284], [-13.921, 6.165, 17.253], [-16.298, 4.657, 17.259], [-13.962, 8.899, 17.34], [-16.283, 7.386, 17.298], [-18.635, 5.878, 17.286], [-20.954, 4.416, 17.286], [-18.634, 8.605, 17.276], [-20.925, 7.138, 17.32], [-23.284, 5.554, 17.372], [-25.616, 4.051, 17.357], [-23.276, 8.299, 17.354], [-25.613, 6.811, 17.355], [-27.936, 5.269, 17.319], [-27.922, 7.99, 17.332], [-7.711, 3.909, 19.445], [-7.711, 6.631, 19.445], [-10.045, 5.119, 19.445], [-10.045, 7.84, 19.445], [-12.379, 6.328, 19.445], [-14.713, 4.816, 19.445], [-12.379, 9.05, 19.445], [-14.713, 7.538, 19.445], [-17.047, 6.026, 19.445], [-19.381, 4.514, 19.445], [-17.047, 8.748, 19.445], [-19.381, 7.235, 19.445], [-21.715, 5.723, 19.445], [-24.049, 4.211, 19.445], [-21.715, 8.445, 19.445], [-24.049, 6.933, 19.445], [-26.383, 5.421, 19.445], [-26.383, 8.143, 19.445], [-10.823, 9.151, 21.632], [-10.823, 6.429, 21.632], [-13.157, 4.917, 21.632], [-13.157, 7.639, 21.632], [-15.491, 6.127, 21.632], [-17.825, 4.615, 21.632], [-15.491, 8.848, 21.632], [-17.825, 7.336, 21.632], [-20.159, 5.824, 21.632], [-22.493, 4.312, 21.632], [-20.159, 8.546, 21.632], [-22.493, 7.034, 21.632], [-24.827, 5.522, 21.632], [-27.161, 4.01, 21.632], [-24.827, 8.244, 21.632], [-27.161, 6.732, 21.632], [-8.489, 5.219, 21.632], [-8.489, 7.941, 21.632]]}, "run_times": ["search of a film's placings with PET-MAD (168 atoms): 184 s on 16 vCPUs (AMD EPYC).", "r²SCAN+rVV10 relaxation of a slab, 5 runs (72 to 168 atoms): 32 to 618 s each on 16 vCPUs (AMD EPYC, Intel Xeon).", "r²SCAN+rVV10 levels of a slab (168 atoms): 94 s on 16 vCPUs (AMD EPYC)."]}